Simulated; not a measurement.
{"formula": "Mg4PdAg3", "space_group": "P4/mmm", "property": "electric field gradients and quadrupole couplings", "method": {"name": "r²SCAN", "program": "our DFT code", "known_error": "In our tests on 74 crystals, 83 quadrupole couplings of various elements lay typically 10% from the measured ones, and within 25% four times in five, though small ones can be far off."}, "notes": ["The gradients are for atoms at rest. Vzz is the tensor's principal value of largest size. A coupling is the size of eQVzz/h, for the isotope's tabulated quadrupole moment Q (Stone, IAEA, INDC(NDS)-0833, 2021). A site's number counts its element's sites in the structure's order.", "The gradient at Pd is what is left of large parts that cancel. In our repeats of gradients over 0.3 × 10²¹ V/m² that passed our other checks, our DFT code's and VASP's sizes differed by over a quarter at 3 of 36 sites of Pd and 12 of 55 of Pt."], "caution": "Some of these results are doubtful; see the notes after them.", "structure": {"cell": {"a": 3.255, "c": 13.183}, "sites": [["Mg", "2g", 0, 0, 0.114], ["Mg", "2g", 0, 0, 0.3713], ["Pd", "1c", 0.5, 0.5, 0], ["Ag", "1d", 0.5, 0.5, 0.5], ["Ag", "2h", 0.5, 0.5, 0.2424]], "relaxed_in": "r²SCAN", "starting_structure": "a calculated one from the Alexandria database"}, "values": {"sites": {"Mg1": {"Vzz_1e21_V_per_m2": 0.17, "asymmetry": 0.0, "Vzz_axis": "along c (towards a neighbouring Mg)", "isotope": "25Mg", "quadrupole_coupling_size_MHz": 0.809, "highest_NQR_line_MHz": 0.243}, "Mg2": {"Vzz_1e21_V_per_m2": -0.04}, "Pd": {"Vzz_1e21_V_per_m2": 0.58, "asymmetry": 0.0, "isotope": "105Pd", "quadrupole_coupling_size_MHz": 9.32, "highest_NQR_line_MHz": 2.79}, "Ag1": {"Vzz_1e21_V_per_m2": 1.64, "asymmetry": 0.0}, "Ag2": {"Vzz_1e21_V_per_m2": null}}}, "ground_state": {"method": "r²SCAN", "program": "our DFT code", "energy_above_hull_meV_per_atom": 1, "magnetic_order": "none"}, "notes_on_the_results": {"notes": ["In 10²¹ V/m², Vzz comes out as −0.87 (asymmetry 0.00) at Ag2. That isn't given as a value, since it changes much with the k-points.", "At Mg2, a coarser mesh of k-points changes the gradient by 36%.", "At Pd and Ag1, a coarser mesh of k-points may change the gradient by up to a quarter, or by 0.04 × 10²¹ V/m² where it is small.", "At Mg2 the asymmetry comes out as 0.00, with Vzz along c, and 25Mg's coupling and highest NQR line as 0.174 and 0.052 MHz. Only Vzz is given as a value, and it shows only that the gradient is near zero, since in a metal so small a one may be mostly the k-mesh's noise."]}, "run_times": {"this_property": ["Our DFT code, r²SCAN single point with electric field gradients (8 atoms, 2,888 k-points): 14 s on 16 vCPUs (AMD EPYC).", "Our DFT code, r²SCAN single point with electric field gradients (8 atoms, 1,350 k-points): 22 s on 4 vCPUs (AMD EPYC).", "Together these used 5.2 vCPU-minutes."]}}